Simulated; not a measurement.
{"fragment": "SiHCl3", "formula": "SiHCl3", "covered_by": "Ni*, 9 in the cell, or 7.8 a nm²", "face": "NiSi(111)", "about": "Part of a network of reactions for the thermal atomic layer deposition of NiSi on itself. The slab was cut from the crystal at rev-vdW-DF2's lattice (a = 5.156, b = 3.364, c = 5.600 Å), and is 8.2 Å thick, with its lowest 57% of atoms held and Ni and Si outermost. In rev-vdW-DF2 it had the lowest surface energy, by only 1 to 3%, of 39 endings of 9 low-index faces that aren't polar, each in its smallest cell, at chemical potentials midway between those of the film's equilibria with its two neighbouring solids. In rev-vdW-DF2's tests of this slab with Cl, CO and an adatom, a finer k-mesh than the energies' moved an energy of adsorption by up to 0.01 eV (0.8%), a wider cell (where the site was the same) by 0.009 eV (0.7%), and more held layers by 0.03 eV (2.3%), where the percentages are of those energies' mean size.", "method": "Plane-wave PAW DFT in our DFT code. rev-vdW-DF2 made the structures and vibrations, from starts that learned potentials proposed, and r²SCAN+rVV10, optB88-vdW and RPBE are single points on those structures. optB88-vdW is close kin to rev-vdW-DF2, so their agreement shows little. RPBE has no dispersion, so it binds large fragments too weakly, to the slab and to each other. A star marks what is adsorbed. Energies are electronic, with no zero-point energy unless they say so. PET-MAD ran with D3 dispersion. The slab is Ni42Si48, with its lowest 51 atoms held, in a cell of 1.16 nm² by 25 Å, with a dipole correction. Its k-mesh is 2×2 shifted for structures and 3×3 shifted for energies, which are extrapolated from a Gaussian smearing of 0.2 eV. Each energy had a search for lower electronic states. rev-vdW-DF2's also tested for a magnet, and the other methods have spin only where it found one. But r²SCAN+rVV10, which favours magnets, was tried with spin on this layer in any case. In a bond or a structure the slab's atoms are marked (s) and the layer's (l), and z is from the slab's highest atom under the layer alone. Atoms count as bonded within 1.22 times the sum of their covalent radii plus 0.1 Å, and hollows of different stacking aren't told apart. Wavenumbers are with the slab held still, so by the reduced mass the stretch of a bond to one of its atoms is too low, by up to about half where that atom is much the lighter. The layer is held still too, so the stretch of a heavy atom's bond to one of its light atoms can be several times too low. The layer serves as the surface. Its atoms stay near their places in the lowest arrangement found in which all touch the slab, and none of the slab's moves by over about 1.8 Å. Each energy is taken against that layer alone. Whatever the equation names is added to the whole layer. Whether such a layer would form, or last at a process's temperature, isn't tested here.", "the_layer_alone_in_rev-vdW-DF2": {"copies_by_their_bonds": {"Ni to 1 Ni and 3 Si": 6, "Ni to 2 Ni and 3 Si": 3}, "contacts_of_bonding_length_between_copies": {"Ni–Ni": 9}}, "known_errors": ["Against 9 binding energies of H, O and small molecules on Ru, Rh and Ir, derived from measurements, the mean absolute error was 0.33 eV (29% of the mean size) in rev-vdW-DF2, 0.49 (43%) in r²SCAN+rVV10, 0.33 (29%) in optB88-vdW and 0.29 (25%) in RPBE. In rev-vdW-DF2, all of them were too strong. RPBE's error is mostly that of NH₃ and two alkanes, which it binds too weakly or not at all. In rev-vdW-DF2, 7 differences between them of over 0.2 eV (0.61 on average) were 25% off, and 100% had the right sign. So rev-vdW-DF2 missed our pass mark (0.2 eV and 25%, with differences under 50% off and 85% right in sign). Trends between faces are barely tested. No measured case had a halogen, a precursor or a large ligand, or was on Mo or a compound.", "That check is of clean faces. Among spectators only two values were checked, water's binding among O on Ru and CO's barrier to burning among O on Rh (with 0.44 of a layer, against the measured 0.5), and the mean absolute error was 0.18 eV (20% of the mean size) in rev-vdW-DF2, 0.33 (37%) in r²SCAN+rVV10, 0.18 (21%) in optB88-vdW and 0.27 (30%) in RPBE. These are too few for a pass.", "A lower arrangement may exist. A fragment that is no step's reactant has seldom had such a start.", "Of 161 random states and tops on covered faces, a search twice as long from another seed found one lower by over 0.1 eV for 29 (18%), by 1.12 eV at most, and only a higher one for 25. It found one for 1 of the 2 that had none.", "In 14 random cases with no spin in the narrower cells, VASP's r²SCAN+rVV10 gave the saddles' heights over their two ends within 0.008 eV of this program's on average (1.0% of their mean size), and 0.04 eV at worst."], "search": "The learned potential PET-MAD relaxed 112 starts, and then 64 changes to the lowest. The starts brought the free molecule down onto the layer, and as that could bond its centre to the surface, 48 more were docked. Another learned potential relaxed the lowest again, with more starts. DFT relaxed 4 of the proposed structures.", "reaction": "SiHCl3(g) → SiHCl3*", "its_energy_eV": {"covered": {"rev-vdW-DF2": -1.6, "r²SCAN+rVV10": -1.92, "optB88-vdW": -1.57, "RPBE": -0.6, "range": "1.32 eV, 93% of their mean size (0.35 eV without RPBE)", "signs": "agree"}, "clean": {"rev-vdW-DF2": -0.4, "r²SCAN+rVV10": -0.42, "optB88-vdW": -0.5, "RPBE": 0.21}}, "rise_from_the_clean_face_eV": {"rev-vdW-DF2": -1.19, "r²SCAN+rVV10": -1.5, "optB88-vdW": -1.07, "RPBE": -0.81, "range": "0.69 eV, 60% of their mean size (0.43 eV without RPBE)", "signs": "agree"}, "in_rev-vdW-DF2": {"bonded": "Cl to 1 Ni (×2); Si to 2 Ni; H to 1 Ni", "bonded_on_the_clean_face": "no bond to the slab", "bonds_to_the_slab_Å": {"Cl1–Ni(l)": [2.37], "Si2–Ni(l)": [2.14, 2.56], "H3–Ni(l)": [1.56], "Cl5–Ni(l)": [2.45]}, "own_bonds_Å": {"Cl1–Si2": 2.21, "Si2–H3": 1.81, "Si2–Cl4": 2.06, "Si2–Cl5": 2.19}, "bader_charge_e": -0.28, "bader_charges_e": {"Cl1": -0.65, "Si2": 2.06, "H3": -0.3, "Cl4": -0.72, "Cl5": -0.67}, "work_function_eV": {"the_layer_alone": 4.85, "with_it": 5.15}, "wavenumbers_cm-1": "40 43 52 97 128 162 165 172 258 364 383 527 552 783 1688", "structure_Å": "Cl1 0.00 0.00 3.05; Si2 -2.16 -0.36 2.76; H3 -3.80 -0.40 2.01; Cl4 -2.87 0.40 4.53; Cl5 -2.21 -2.54 2.95; Ni(l) -0.83 1.12 1.14; Ni(l) -2.90 -0.21 0.75; Ni(l) -2.94 -2.78 0.63"}, "notes": ["SiHCl3* is bound differently on the clean face (no bond to the slab), so the two faces' values are of unlike states."], "doubts": ["Some of these results are doubtful; see the notes after them."], "notes_on_the_results": {"doubts": ["In rev-vdW-DF2 2 of 4 starts of SiHCl3* didn't stay as they were. The lowest of those became SiCl2* + Cl* + H*, 0.98 eV below the given state, which may be short-lived.", "On PET-MAD 43 of 112 starts of SiHCl3* broke up, so it may split as it lands. Its state is only the lowest that stayed whole."]}, "run_times": ["a search for a fragment's layers with the learned potential PET-MAD (117 atoms): 2,787 s on 16 vCPUs (AMD EPYC).", "anneals by molecular dynamics, and relaxations with a learned potential, and not DFT (99 atoms): 106 s on one shared H100.", "relaxations with a learned potential, and not DFT, 2 runs (99 to 104 atoms): 1 to 16 s each on one shared H100.", "rev-vdW-DF2 relaxation of a slab in our DFT code, 9 runs (99 to 104 atoms): 80 to 436 s each on 16 vCPUs (AMD EPYC, Intel Xeon).", "rev-vdW-DF2 single point on a slab in our DFT code, with a search for lower electronic states, 3 runs (99 to 104 atoms): 52 to 388 s each on 16 vCPUs (AMD EPYC, Intel Xeon).", "a search for a fragment's poses with the learned potential PET-MAD (104 atoms): 847 s on 16 vCPUs (AMD EPYC).", "r²SCAN+rVV10 single point on a slab in our DFT code, with a search for lower electronic states, 3 runs (99 to 104 atoms): 136 to 349 s each on 16 vCPUs (AMD EPYC).", "optB88-vdW single point on a slab in our DFT code, with a search for lower electronic states, 2 runs (99 to 104 atoms): 61 to 127 s each on 16 vCPUs (AMD EPYC, Intel Xeon).", "RPBE single point on a slab in our DFT code, with a search for lower electronic states, 2 runs (99 to 104 atoms): 71 to 119 s each on 16 vCPUs (AMD EPYC, Intel Xeon).", "rev-vdW-DF2 force constants of an adsorbate by finite differences in our DFT code (104 atoms): 494 s on 16 vCPUs (AMD EPYC).", "r²SCAN+rVV10 single point on a slab in our DFT code, with a search for lower electronic states (104 atoms): 284 s on 32 vCPUs (AMD EPYC)."]}